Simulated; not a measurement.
{"formula": "La4N2Te2Se", "space_group": "C2/m", "property": "spin–orbit splittings at the band edges", "method": {"name": "r²SCAN with spin–orbit coupling", "program": "dft", "known_error": "In our tests on 11 semiconductors with no atom heavier than tellurium, r²SCAN's split-off energies were typically 5% under the measured ones (in Carrier and Wei, arXiv:cond-mat/0403409), while its gaps are usually too narrow, and its spin splittings have had only one test against measurement (Sakano et al., arXiv:1205.3005)."}, "notes": ["The bands, and so the gap, were made self-consistent with spin–orbit coupling, with no atom moved.", "The crystal has an inversion, which with time reversal keeps every level twofold, so no band's spins are split.", "The remaining notes are on the crystal's structure and ground state.", "Without spin–orbit coupling, a narrow gap in r²SCAN+rVV10 of a compound of Sb, Te, Hg or Tl can be too wide as well as too narrow."], "structure": {"cell": {"a": 16.084, "b": 4.196, "c": 7.754, "beta": 110.34}, "sites": [["La", "4i", 0.2117, 0, 0.155], ["La", "4i", 0.4591, 0, 0.2396], ["N", "4i", 0.3265, 0, 0.0234], ["Te", "4i", 0.1318, 0, 0.5354], ["Se", "2a", 0, 0, 0]], "relaxed_in": "r²SCAN+rVV10", "starting_structure": "a calculated one from the Alexandria database"}, "values": {"r²SCAN_gap_without_the_coupling_eV": 1.0, "r²SCAN_gap_with_the_coupling_eV": 0.9, "valence_top_at": "Γ", "conduction_bottom_at": "Γ", "valence_spin_splitting_meV": 0, "valence_spin_splitting_coefficient_α_eV_Å": 0, "conduction_spin_splitting_meV": 0, "conduction_spin_splitting_coefficient_α_eV_Å": 0}, "ground_state": {"method": "r²SCAN+rVV10", "program": "dft", "energy_above_hull_meV_per_atom": 5, "magnetic_order": "none"}, "notes_on_the_results": {"notes": ["Without the coupling, neither edge is a threefold level that lies clear of the other bands, so no split-off energy is given."]}, "run_times": {"this_property": ["r²SCAN single point, 2 runs (9 atoms): 9 s (36 k-points) and 20 s (160 k-points) on 4 vCPUs (AMD EPYC).", "r²SCAN single point with band energies (9 atoms, 96 k-points, bands at 178 k-points): 14 s on 16 vCPUs (AMD EPYC).", "r²SCAN single point with band energies (9 atoms, 96 k-points, bands at 29 k-points): 19 s on 4 vCPUs (AMD EPYC).", "r²SCAN+SOC single point with band energies (9 atoms, 64 k-points, with a search for the band edges over many further k-points): 22 s on 16 vCPUs (AMD EPYC).", "Together these used 13 vCPU-minutes."]}}